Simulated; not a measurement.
{"formula": "Co4NiPt3", "space_group": "Immm", "property": "magnetocrystalline anisotropy and orbital moments", "method": {"name": "r²SCAN with spin–orbit coupling, in the projected form, by second variation, summed by tetrahedra", "program": "dft", "known_error": "On 20 ferromagnetic metals in our tests, given their measured structures and orders, it had the measured easy direction for 16 and the anisotropy constant within a factor of two for 10, but another order can reverse its sign. r²SCAN has no unique form for spins that can tilt. On 60 random magnets with small cells, in the DFT code but with smearing, older PAW data and coarser k-meshes, the spin–orbit part in its multicollinear form, which we trust less, differed from the projected form's by a median of 21%, and had the other sign for 6. In the projected form, second variation came within 10% of self-consistent runs for 56 of the 58 of those that had both."}, "notes": ["The anisotropy field is 2K/M, the magnetic hardness is √(K/μ₀M²), and the bound on the energy product is for a coercivity as large as that field.", "With so heavy an element, second variation can be a third off a self-consistent result.", "The anisotropy is for 0 K, and includes the dipolar energy. We haven't tested the orbital moments against measurements.", "An element's sites are numbered as they come in the structure.", "The remaining notes are on the crystal's structure and ground state.", "r²SCAN puts the magnetic metals Cr, Fe and Co too low in energy beside many of their compounds, so one that has been made can seem unstable, most of all where that element is among its competing phases.", "r²SCAN can give a metal moments that are too large, or that the real one lacks, and can choose the wrong order."], "values": {"anisotropy_constant_MJ_per_m3": 0.32, "anisotropy_energy_meV_per_magnetic_atom": 0.04, "easy_axis": "a", "hard_axis": "c", "direction_is_clear_of_the_k_point_error": true, "anisotropy_field_T": 0.71, "magnetic_hardness_parameter": 0.56, "bound_on_the_energy_product_kJ_per_m3": 249, "spin_magnetisation_T": 1.12, "orbital_moments_μB": {"spins along a": {"Co1": 0.064, "Co2": 0.081, "Ni": 0.05, "Pt1": 0.071, "Pt2": 0.078}, "spins along b": {"Co1": 0.069, "Co2": 0.078, "Ni": 0.016, "Pt1": 0.098, "Pt2": 0.092}}}, "structure": {"cell": {"a": 3.647, "b": 3.788, "c": 14.681}, "sites": [["Co", "4i", 0, 0, 0.2505], ["Co", "4j", 0.5, 0, 0.3644], ["Ni", "2a", 0, 0, 0], ["Pt", "2c", 0.5, 0.5, 0], ["Pt", "4j", 0.5, 0, 0.1287]], "relaxed_in": "r²SCAN", "starting_structure": "a calculated one from the Alexandria database"}, "ground_state": {"method": "r²SCAN", "program": "dft", "energy_above_hull_meV_per_atom": 20, "magnetic_order": "ferromagnetic"}, "notes_on_the_results": {"notes": ["Spin–orbit coupling is added to the collinear state by second variation. In r²SCAN the spin moments within atomic spheres are Co1 2.08, Co2 2.12, Ni 0.92, Pt1 0.36, Pt2 0.33 μB. The magnetic atoms are taken to be those of Co1, Co2 and Ni.", "The easiest direction is a. Spins along b cost 0.040 meV per magnetic atom more, and along c, the hardest, 0.268. The barrier between the first two is K = 0.317 MJ/m³, to within about 0.101 from the k-points and how they are summed.", "In meV per magnetic atom, the energy along b less that along a is made of +0.066 from spin–orbit coupling in second variation with smearing, −0.025 from removing the smearing and −0.001 from the dipolar fields between the atoms (without a sample's shape). Half the change in each element's spin–orbit energy is Co −0.042, Ni +0.085, Pt +0.053. That splits what two elements cause together equally between them, and would add up to the first part if second order were exact. Here the shares add up to +0.096, which is far from it, so they are at best a rough guide to which element causes the anisotropy.", "Orbital moments are means over a site's atoms, projected on orthogonalised (Löwdin) atomic orbitals, in second variation, and positive where parallel to the atom's spin.", "The dipolar part is summed over the spin density of the run without spin–orbit coupling. It leaves out each atom's field on itself, taking an atom to be all the points that lie nearest to it. With touching spheres as the atoms, it would be +0.000 meV per magnetic atom, in place of −0.001.", "In its projected form, r²SCAN sees the spin density only along the direction that is being tested, so a tilt of the spins away from that direction has no exchange field.", "The finest k-mesh has 12,960 points. The directions' energies are summed on it by tetrahedra, which have no smearing but converge more slowly with the k-mesh. The density, the spin and orbital moments and the elements' shares have a Gaussian smearing of 0.1 eV. The PAW data and the cutoff, of 627 eV, are the defaults of the DFT code."]}, "run_times": {"this_property": ["r²SCAN single point (8 atoms, 480 k-points, spin-polarised): 96 s on 4 vCPUs (Intel Xeon).", "NumPy and SciPy, dipolar sum over the spin density: 8 s on 4 vCPUs (Intel Xeon).", "r²SCAN single point with force-theorem magnetic anisotropy, continued from the converged state, 2 runs (8 atoms, 480 k-points, spin-polarised): 13 min (3,840-point k-mesh for the non-self-consistent bands) and 35 min (12,960-point k-mesh for the non-self-consistent bands) on 4 vCPUs (Intel Xeon).", "Together these used 3.3 vCPU-hours."]}}